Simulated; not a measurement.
{"formula": "CsAlSiO4", "space_group": "Pna2_1", "property": "Seebeck coefficient against doping and temperature", "of": {"carriers": "electrons"}, "method": {"name": "Boltzmann equation at a constant relaxation time, on r²SCAN's bands with spin–orbit coupling", "program": "The DFT code and BoltzTraP2 26.3.1", "known_error": "In our only tests with gaps over 1 eV in r²SCAN, on three oxides and TiCoSb, whose gaps reach 2.2 eV, it fell short of all 14 measured coefficients, typically by a third. Our checks add no k-points between the lines that a note describes, so a value can occasionally be off by several times what they show, above all where many bands cross near an edge, as in a supercell."}, "notes": ["Each mass is that of one parabolic band with as many electrons and the same conductivity or Seebeck coefficient.", "The values without an axis are for grains of all orientations side by side.", "While one sign of carrier conducts, the coefficient depends on how the relaxation time changes with energy, and not on its length. The second set of values has scattering in proportion to the density of states, which in doped crystals missed measurements by more, nearly always falling short, and sometimes had the wrong sign.", "The highest power factor is sought among the dopings of 10¹⁷ to 10²¹ per cm³ that give the coefficient the carriers' own sign, and leave the Fermi level within 0.5 eV of the gap.", "Doping only moves the Fermi level in the static crystal's bands, which is crude at 10²¹ per cm³. Phonon drag and polarons are left out, and whether the crystal can be so doped or so heated isn't calculated.", "The remaining notes are on the crystal's structure and ground state.", "The gap in r²SCAN is typically 20 to 30% too narrow, by our tests."], "values": {"net_doping_per_cm3": [1e+18, 1e+19, 1e+20, 1e+21], "seebeck_coefficient_microvolt_per_K": {"300 K": [-386, -197, -60, null], "600 K": [-476, -281, -112, null], "900 K": [-530, -333, -152, null]}, "seebeck_coefficient_with_scattering_by_density_of_states_microvolt_per_K": {"300 K": [-341, -157, -39, null], "600 K": [-429, -236, -77, null], "900 K": [-481, -285, -110, null]}, "seebeck_coefficient_by_axis_microvolt_per_K": {"a": {"300 K": [-386, -197, -60, null], "600 K": [-476, -281, -110, null], "900 K": [-529, -332, -151, null]}, "b": {"300 K": [-386, null, -60, null], "600 K": [-476, -282, -112, null], "900 K": [-530, -334, -152, null]}, "c": {"300 K": [-386, -197, -60, null], "600 K": [-476, -282, -112, null], "900 K": [-530, -334, -153, null]}}, "conductivity_over_relaxation_time_1e18_per_ohm_m_s": {"300 K": [0.064, 0.64, 6.1, null], "600 K": [0.062, 0.62, 6.0, null], "900 K": [0.061, 0.61, 5.9, null]}, "conductivity_over_relaxation_time_by_axis_1e18_per_ohm_m_s": {"a": {"300 K": [0.062, 0.61, 5.9, null], "600 K": [0.06, 0.6, 5.7, null], "900 K": [0.058, 0.58, 5.6, null]}, "b": {"300 K": [0.066, null, 6.3, null], "600 K": [0.065, 0.64, 6.2, null], "900 K": [0.063, 0.63, 6.1, null]}, "c": {"300 K": [0.064, 0.64, 6.1, null], "600 K": [0.063, 0.62, 6.0, null], "900 K": [0.061, 0.61, 5.9, null]}}, "fermi_level_above_the_conduction_band_bottom_eV": {"300 K": [-0.05, 0.02, 0.17, null], "600 K": [-0.16, -0.03, 0.16, null], "900 K": [-0.28, -0.1, 0.14, null]}, "conductivity_mass_in_electron_masses": {"300 K": [0.44, 0.44, 0.46, null], "600 K": [0.45, 0.45, 0.47, null], "900 K": [0.46, 0.47, 0.48, null]}, "seebeck_mass_in_electron_masses": {"300 K": [0.43, 0.43, 0.44, null], "600 K": [0.44, 0.44, 0.44, null], "900 K": [0.44, 0.44, 0.45, null]}, "highest_power_factor_over_relaxation_time_1e10_W_per_m_K2_s": {"300 K": 2.7, "600 K": 7.6, "900 K": 14}, "doping_at_that_power_factor_per_cm3": {"300 K": 3e+19, "600 K": 7e+19, "900 K": 1e+20}, "seebeck_coefficient_at_that_power_factor_microvolt_per_K": {"300 K": -132, "600 K": -133, "900 K": -134}, "gap_of_these_bands_eV": 5.38}, "structure": {"cell": {"a": 8.938, "b": 9.445, "c": 5.435}, "sites": [["Cs", "4a", 0.0007, 0.2017, 0], ["Al", "4a", 0.1833, 0.5842, -0.0087], ["Si", "4a", 0.19, 0.4154, 0.491], ["O", "4a", 0.0099, 0.4116, 0.4908], ["O", "4a", 0.2483, 1.0132, 0.7661], ["O", "4a", 0.2474, 0.7563, 0.9552], ["O", "4a", 0.2481, 0.9808, 0.2486]], "relaxed_in": "r²SCAN", "starting_structure": "a measured one from the Crystallography Open Database"}, "ground_state": {"method": "r²SCAN", "program": "dft", "energy_above_hull_meV_per_atom": 0, "magnetic_order": "none"}, "notes_on_the_results": {"notes": ["The bands have a gap of 5.38 eV, against a gap of 5.38 eV without spin–orbit coupling.", "Within 0.3 eV of their bottom, the conduction bands have minima at Γ (one valley).", "The sums count the calculated bands' states within 1.2 eV of the band edges, with BoltzTraP2's limit on the Fermi function's argument (fd._FD_XMAX) set to 60. For the second set, our script finds the mean squared velocity at each energy in bins of 0.005 meV, on up to eight randomly shifted k-meshes.", "BoltzTraP2 interpolated the bands from 302 k-points that symmetry leaves distinct, and misses further points near the edges by about 1 meV. The crystal's lattice planes lie up to 9.4 Å apart, so each k-point near a band edge was put on a line of 12 across the zone, at right angles to those planes. As a check, the sums were repeated with lines of half as many, and with a Fourier series that is smoother from one line to the next, each time with other random shifts. That changes the given tables of Seebeck coefficients and conductivities by 5% or less, with a coefficient's size taken as at least 86 μV/K and at most 500. Any that it changes by over 5%, or doesn't give, is null, as is an axis's coefficient wherever its conductivity is. So is any mass or power factor that rests on one, or itself changes by over 10%, or whose best doping isn't settled.", "A Seebeck coefficient is also null where the Fermi level would lie over 0.5 eV beyond the gap, which wasn't calculated."]}, "run_times": {"this_property": ["r²SCAN+SOC single point with band energies, 3 runs (28 atoms, 24 k-points): from 36 s (bands at 29 k-points) to 96 s (bands at 85 k-points) on 16 vCPUs (AMD EPYC), summing to 2.9 min.", "r²SCAN+SOC single point with band energies (28 atoms, 24 k-points, bands at 198 k-points): 16 min on 16 vCPUs (Intel Xeon).", "BoltzTraP2, band interpolation and Boltzmann transport, 3 runs (28 atoms, 28 bands): from 34 s (203 irreducible k-points) to 40 s (302 irreducible k-points) on 4 vCPUs (AMD EPYC), summing to 1.8 min.", "BoltzTraP2, band interpolation and search for valleys (28 atoms, 28 bands, 110 irreducible k-points): 4 s on 4 vCPUs (AMD EPYC).", "Together these used 5.2 vCPU-hours."]}}